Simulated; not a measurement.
{"formula": "Ta3Si2", "space_group": "P4/mbm", "property": "surface energy and work function", "of": {"face": "(2 0 1)", "termination": "Si, with Ta at 0.24 Å beneath it as cut"}, "method": {"name": "r²SCAN on a slab", "program": "dft", "known_error": "In our r²SCAN tests, work functions were 0.2 eV too low on average and up to 0.7 (37 faces of 16 crystals), and five elements' mean surface energies within 21% of measurement; compounds' are untested."}, "notes": ["The surface stress is rough: in our test on one face of a metal, it went from 0.8 to 1.9 N/m with the mesh and the thickness.", "The cut breaks 30.9 Ta–Ta (3.03 to 3.50 Å) and 24.8 Ta–Si (2.58 to 2.67 Å) bonds per nm², for the two new faces together.", "The slab is bare and stoichiometric. A learned potential (PET-OMat) chose its cut and starting positions, from which r²SCAN relaxed it. A reconstruction may have been missed, and no other thickness was tried.", "The values leave out spin–orbit coupling."], "values": {"surface_energy_J_per_m2": 2.16, "work_function_eV": 4.5, "tensile_surface_stress_averaged_over_directions_N_per_m": 2.4, "outer_atoms_move_out_from_slab_middle_A": {"Si": 0.11}}, "structure": {"cell": {"a": 6.68, "c": 3.5}, "sites": [["Ta", "2a", 0, 0, 0], ["Ta", "4h", 0.1707, 0.6707, 0.5], ["Si", "4g", 0.372, 0.872, 0]], "relaxed_in": "r²SCAN", "starting_structure": "a calculated one from the Open Quantum Materials Database", "slab": {"atoms": 50, "thickness_A": 12.1, "surface_cell": {"a": 6.68, "b": 9.68, "gamma": 90.0}}}, "ground_state": {"method": "r²SCAN", "program": "dft", "energy_above_hull_meV_per_atom": 44, "magnetic_order": "none"}, "run_times": {"this_property": ["The learned potential PET-OMat, first guess at the structure, which DFT may not use (10 atoms): 9 s on 4 vCPUs (Intel Xeon).", "The learned potential PET-OMat, screening and relaxations of candidate slabs, 4 runs (at most 112 atoms): from 34 s (1 face) to 3.2 min (11 faces) on 16 vCPUs (AMD EPYC), summing to 5.7 min.", "r²SCAN relaxation in a fixed cell, 5 runs (cell with vacuum): from 29 s (20 atoms, 66 k-points, 5 steps) to 56 s (50 atoms, 24 k-points, 5 steps) on 16 vCPUs (AMD EPYC), summing to 3.2 min.", "r²SCAN single point, 8 runs: from 10 s (10 atoms, 1,440 k-points) to 58 s (40 atoms, 80 k-points, cell with vacuum) on 16 vCPUs (AMD EPYC), summing to 4.2 min.", "r²SCAN single point (10 atoms, 1,458 k-points): 2.7 min on 4 vCPUs (AMD EPYC 7R43).", "Together these used 3.7 vCPU-hours.", "These runs were for 5 cuts of its faces together."]}}